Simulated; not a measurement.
{"formula": "K2CrO4", "space_group": "Pnma", "property": "the optical frequencies, with the atoms that move in each", "method": {"name": "lattice dynamics at Γ, starting from the crystal as relaxed in RPBE", "program": "our DFT code", "run_in": "RPBE", "as_run": ["Our DFT code calculated the vibrations at Γ by perturbation theory in RPBE, for the relaxed crystal."], "in_general": "The harmonic frequencies at the zone centre of the primitive cell are calculated in the ground state's own method and magnetic order, for a metal or an insulator. They leave out the longitudinal shift, anharmonicity and the rest of the zone, so they can't show that a crystal is stable. Against 15 or more crystals' measurements, r²SCAN's and HSE06's highest frequency was typically 2 or 3% off, more if soft. Our DFT code gives the force constants, or VASP the forces on displaced atoms, from which our own scripts take them. The scripts impose the crystal's symmetry and the acoustic sum rule, and find the modes."}, "notes": ["Our DFT code calculated the vibrations at Γ by perturbation theory in RPBE, for the relaxed crystal."], "caution": "Some of these results are doubtful; see the notes after them.", "structure": {"cell": {"a": 8.048, "b": 6.298, "c": 10.909}, "sites": [["K", "4c", -0.0192, 0.25, 0.1996], ["K", "4c", 0.3217, 0.25, 0.9293], ["Cr", "4c", 0.281, 0.25, 0.5973], ["O", "4c", 0.1652, 0.25, 0.4699], ["O", "4c", 0.4802, 0.25, 0.5598], ["O", "8d", 0.239, 0.0338, 0.6799]], "relaxed_in": "RPBE", "starting_structure": "a measured one from the Crystallography Open Database"}, "values": {"lowest_optical_vibration_at_Γ_in_cm⁻¹": -17, "highest_vibration_at_Γ_without_the_longitudinal_shift_in_cm⁻¹": 912}, "notes_on_the_results": {"notes": ["Optical vibrations at Γ in cm⁻¹, each with the element that has the largest share of its kinetic energy: 17i (99% O), 10i (99% O), 2i (57% O), 29 (56% O), 31 (61% O), 53 (58% K), 54 (51% K), 55 (55% O), 56 (69% O), 57 (52% O), 58 (38% K), 59 (70% K), 60 (66% K), 61 (80% K), 62 (44% K), 70 (97% K), 71 (68% O), 72 (90% K), 73 (48% K), 76 (57% O), 78 (43% O), 78 (51% O), 79 (53% O), 86 (83% K), 87 (52% O), 87 (67% K), 90 (38% O), 100 (76% K), 100 (78% K), 102 (47% K), 107 (61% K), 113 (66% K), 116 (68% K), 117 (82% K), 118 (38% O), 120 (54% K), 120 (65% O), 121 (62% K), 121 (59% O), 126 (55% K), 126 (50% K), 135 (45% K), 139 (94% K), 140 (55% K), 153 (94% K), 334 (100% O), 334 (100% O), 338 (99% O), 340 (100% O), 341 (99% O), 343 (99% O), 347 (99% O), 348 (98% O), 376 (77% O), 378 (77% O), 381 (79% O), 382 (79% O), 383 (80% O), 384 (79% O), 387 (81% O), 389 (80% O), 389 (78% O), 390 (80% O), 395 (79% O), 396 (80% O), 846 (86% O), 846 (92% O), 849 (87% O), 850 (95% O), 860 (65% O), 861 (65% O), 861 (76% O), 862 (77% O), 864 (65% O), 866 (65% O), 880 (70% O), 884 (74% O), 899 (67% O), 900 (70% O), 907 (67% O), 912 (67% O). In a polar crystal these are the transverse frequencies.", "The lowest frequency is too near zero to tell whether the crystal would distort, since for such a vibration a real one under 60 cm⁻¹ can't be told from an imaginary one.", "By site, the lowest vibration's kinetic energy is 59% O3 and 35% O1.", "With an imaginary vibration, no element's frequency in step with its copies is given, nor the root mean square of all."], "on_the_method": {"caveats": ["The lowest frequency is too near zero to tell whether the crystal would distort, since for such a vibration a real one under 60 cm⁻¹ can't be told from an imaginary one."]}}, "run_times": {"this_calculation": ["Our DFT code, RPBE DFPT Γ-point phonons with their ground state (28 atoms, 36 k-points): 18 min on 16 vCPUs (AMD EPYC)."]}}